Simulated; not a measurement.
{"property": "core-level binding energies and their shifts (XPS)", "surface": "Ru(0001), with a quarter layer of O in hcp hollows (2×2)", "species": "iPrOH (isopropanol), adsorbed whole. Its O is bonded to 1 Ru of the surface. It donates 1 hydrogen bond.", "structure_from": "r²SCAN+rVV10 in our DFT code relaxed it, after a search with a learned potential. It's the lowest structure found in which the adsorbate stays whole, and its reactions, which may lead lower, weren't searched for. In that functional it lies at -1.32 eV from the clean slab and the free adsorbate.", "series": ["Core levels after adsorption of water and the alcohols, ROH, on Ru(0001), with a quarter layer of O in hcp hollows (2×2), changing the group R", "Core levels after adsorption of iPrOH on metals with adsorbed O, changing the metal, with its usual cover of O", "Core levels after adsorption of iPrOH on the metals, nitrides and oxides that meet in selective deposition, changing the surface", "Core levels after adsorption of iPrOH on Ru(0001), changing how the surface is ended"], "slab": "The slab was cut from the bulk crystal, with 4 atomic layers. The lowest 2 are held at the bulk's places. Here its cell has 64 Ru, 5 O, 3 C and 8 H in all, on 1.01 nm², which makes 0.99 of the added species per nm².", "definition": "A binding energy is the energy that takes one electron out of that atom's core shell, with the other electrons relaxed and the nuclei held, as in the main line of an X-ray photoelectron spectrum (XPS). It counts from the Fermi level. For a shift from a gas, the clean face's work function is added. A shift is this line less the other, so that a positive one is a higher binding energy. Its initial-state part is the change in the depth of the shell's Kohn–Sham level without a hole, and its final-state part is the rest, which is negative where the hole is better screened. Satellites, multiplets and vibrations are left out.", "method": "Plane-wave PAW DFT in VASP 6.6.1, in r²SCAN, RPBE and PBEsol, all on that one structure, with a cutoff of 450 eV, real-space projectors, Gaussian smearing of 0.15 eV, a shifted 3×3 mesh, and the Coulomb kernel cut off across the vacuum. The PAW files are Ru, O, C and H. Each energy is the difference of two self-consistent total energies, with and without the hole (ΔSCF). The hole is spherical and has no spin, and the rest of the core is frozen. The runs have no spin. The electron goes to the Fermi level. Our own classical correction, for a charge and its mirror image with the calculated dipole, takes out the repulsion of the hole's periodic images. Charges are Bader's, from critic2, and count the hole's own. They're only a rough guide to a shift, since a hole makes its atom's basin swell, and the border between two atoms of one element moves easily. So a species' gain of Bader electrons overstates what the hole draws from the slab, most of all where its atom is bonded to the surface. A bond here is a distance within about 0.4 Å of the sum of two covalent radii.", "scale": "The calculation gives only differences, so each functional is made to match one measured line of each element, which no shift depends on: O 1s at 539.9 eV in H2O gas (as given by Ozaki et al., 2016); C 1s at 290.84 eV in CH4 gas (as given by Wang and Chong, 2025); Ru 3d5/2 at 280 eV from the Fermi level in ruthenium (as given by the X-Ray Data Booklet).", "known_errors": "Our lab check was on faces of metals, clean and with atoms or small molecules. r²SCAN missed 19 measured shifts of the substrate's own top atoms by 0.07 eV on average, or 20% of their mean size (RPBE by 0.06 eV and PBEsol by 0.06 eV), and by 0.1 at most, and had the right sign in 15 of the 15 of 0.2 eV or more. It missed 34 binding energies by 0.20 eV on average, or 0.05% (RPBE by 0.26 eV and PBEsol by 0.27 eV), and by 0.7 at most. In a change of those from one species or surface to another it missed by 0.29 eV, or 23% of the changes' mean size. That met our own marks. On the molecules by which we chose the PAW files, r²SCAN's shifts differed on average from those of all-electron PySCF, whose whole core relaxes, by 0.03 eV for O (2%; 8 molecules; 0.05 eV in the final-state part alone), 0.05 eV for C (1%; 10 molecules; 0.03 eV in the final-state part alone) and 0.34 eV for Ru (5%; 3 molecules; 0.07 eV in the final-state part alone). In tests on Al, Cu or Ru, a line moved by 0.02 eV on average and 0.07 at most with the holes twice as far apart, at the same coverage (6 holes, in PBEsol); by 0.01 eV on average and 0.02 at most with a finer k-mesh (6 holes, in PBEsol); by 0.04 eV on average and 0.14 at most with a cutoff of 600 eV and exact projectors (6 holes, in r²SCAN). At the top of a tall species the holes' distance moved one by 0.11 eV. No thicker slab of a metal was tested. No shift of a surface species from a free molecule was checked against measurements, and such a one also has the error of the face's vacuum level. The lines are for this coverage, and include the field of the species in the other cells. In three PBEsol tests outside metals, a quarter of the coverage moved a line by 0.14 to 0.37 eV, or 14 to 27% of the species' change to the vacuum level. A line also depends on its structure: bonds 0.02 Å shorter moved one molecule's Hf 4f by 0.22 eV.", "substrate": {"about": "Its own lines are of a hole in a supercell of 96 atoms of the bulk crystal, at the slab's calculated lattice. The scales' crystals have lattices of their own, so even a pure metal's line can differ a little from the one that sets its scale.", "binding_energy_eV": {"Ru 3d5/2": {"r²SCAN": 279.99, "RPBE": 280.0, "PBEsol": 279.99}}, "clean_face's_work_function_eV": {"r²SCAN": 5.21, "RPBE": 5.02, "PBEsol": 5.3}, "work_function_with_the_species_in_r²SCAN_eV": 4.24}, "lines": [{"line": "O 1s", "atom": "O1", "which_is": "O in iPrOH, bonded to H and C, and to Ru of the surface", "atoms_like_it_with_itself": 1, "bond_lengths_ang": {"H": [0.97], "C": [1.47], "surface Ru": [2.19]}, "hydrogen_bonds": ["donated to O, 2.26 Å from the H"], "height_over_the_clean_face's_outermost_heavy_atom_ang": 1.0, "binding_energy_eV": {"r²SCAN": 532.94, "RPBE": 532.95, "PBEsol": 532.96}, "shifts": [{"from": "free iPrOH's O bonded to H and C", "eV": {"r²SCAN": -0.34, "RPBE": -0.48, "PBEsol": -0.3}, "initial-state_part_in_r²SCAN_eV": 2.52, "final-state_part_in_r²SCAN_eV": -2.86}], "in_r²SCAN": {"bader_charge_without_and_with_the_hole_e": [-1.2, -0.8], "species'_gain_of_bader_electrons_with_the_hole": 0.29, "correction_for_the_hole's_images_already_included_eV": -0.08}}, {"line": "C 1s", "atom": "C2", "which_is": "C in iPrOH, bonded to H, O and 2 C", "atoms_like_it_with_itself": 1, "bond_lengths_ang": {"H": [1.09], "O": [1.47], "C": [1.51, 1.51]}, "height_over_the_clean_face's_outermost_heavy_atom_ang": 2.1, "binding_energy_eV": {"r²SCAN": 286.44, "RPBE": 286.43, "PBEsol": 286.38}, "shifts": [{"from": "free iPrOH's C bonded to H, O and 2 C", "eV": {"r²SCAN": -0.6, "RPBE": -0.72, "PBEsol": -0.62}, "initial-state_part_in_r²SCAN_eV": 1.47, "final-state_part_in_r²SCAN_eV": -2.07}], "in_r²SCAN": {"bader_charge_without_and_with_the_hole_e": [0.47, -0.63], "species'_gain_of_bader_electrons_with_the_hole": 0.32, "correction_for_the_hole's_images_already_included_eV": -0.16}}, {"line": "C 1s", "atom": "C3", "which_is": "C in iPrOH, bonded to 3 H and C", "atoms_like_it_with_itself": 2, "bond_lengths_ang": {"H": [1.09, 1.09, 1.09], "C": [1.51]}, "height_over_the_clean_face's_outermost_heavy_atom_ang": 3.0, "doubt": "With a hole in every cell the work function is under 2 eV, so the species probably draws too many electrons. In one such test, putting the holes twice as far apart cut those by 30%, and the line by 0.11 eV.", "binding_energy_eV": {"r²SCAN": 285.1, "RPBE": 285.25, "PBEsol": 285.06}, "shifts": [{"from": "free iPrOH's C bonded to 3 H and C (the mean of 2 such atoms, at 290.64 eV in r²SCAN, which lie from 290.56 to 290.73)", "eV": {"r²SCAN": -0.33, "RPBE": -0.34, "PBEsol": -0.31}, "initial-state_part_in_r²SCAN_eV": 1.13, "final-state_part_in_r²SCAN_eV": -1.46}], "in_r²SCAN": {"bader_charge_without_and_with_the_hole_e": [0.01, -1.1], "species'_gain_of_bader_electrons_with_the_hole": 0.24, "range_of_the_like_atoms'_initial-state_shifts_from_this_one_eV": [0.0, 0.15], "correction_for_the_hole's_images_already_included_eV": -0.33}}, {"line": "Ru 3d5/2", "atom": "Ru4", "which_is": "surface Ru bonded to 9 Ru, and to O of the species", "atoms_like_it_with_itself": 1, "bond_lengths_ang": {"Ru": "2.57 to 2.72", "species O": [2.19]}, "height_over_the_clean_face's_outermost_heavy_atom_ang": -1.2, "binding_energy_eV": {"r²SCAN": 279.72, "RPBE": 279.73, "PBEsol": 279.77}, "shifts": [{"from": "the substrate's own line", "eV": {"r²SCAN": -0.28, "RPBE": -0.26, "PBEsol": -0.23}, "initial-state_part_in_r²SCAN_eV": -0.24, "final-state_part_in_r²SCAN_eV": -0.04}], "in_r²SCAN": {"bader_charge_without_and_with_the_hole_e": [0.16, -0.14], "correction_for_the_hole's_images_already_included_eV": 0.0}}], "agreement_of_the_functionals": {"shifts_whose_sign_they_agree_on": 4, "shifts_whose_sign_they_disagree_on": 0, "their_mean_span": "0.09 eV, or 25% of the shifts' mean size"}, "clean_face's_top_atoms'_binding_energies_in_r²SCAN_eV": ["O bonded to 3 Ru, 0.0 Å deep: 530.12", "Ru bonded to O and 9 Ru, 1.1 Å deep: 280.10", "Ru bonded to 9 Ru, 1.2 Å deep: 279.49", "Ru bonded to 12 Ru, 3.2 Å deep: 280.20"], "structure": {"about": "In Å, with z along the outward normal. The atoms with lines are numbered, and the rest of the species and the slab's nearest atoms follow.", "cell_ang": [[10.788, 0.0, 0.0], [-5.394, 9.343, 0.0], [0.0, 0.0, 22.0]], "atoms": ["O1 0.00 0.00 0.00", "C2 0.52 0.84 1.08", "C3 1.32 -0.04 2.01", "Ru4 0.11 0.24 -2.17", "C -0.63 1.57 1.74", "H 0.68 -0.77 2.50", "H 2.10 -0.56 1.46", "H 1.80 0.57 2.78", "H 1.17 1.55 0.57", "H -1.18 2.17 1.02", "H -1.31 0.86 2.22", "H -0.25 2.24 2.52", "H -0.85 -0.39 0.25", "O -2.53 -1.30 -0.95", "Ru 0.13 -1.34 -4.21", "Ru -1.25 1.04 -4.21", "Ru 1.50 1.03 -4.20", "O 0.13 3.36 -0.98", "O 2.82 -1.32 -0.98", "Ru -1.15 -2.16 -2.13", "Ru -2.59 0.33 -2.13", "Ru 1.40 -2.15 -2.12", "Ru -1.31 2.55 -2.12", "Ru 2.83 0.33 -2.12", "Ru 1.56 2.54 -2.12"]}, "run_times": ["the ground state of a slab in VASP, in PBEsol and then RPBE and then r²SCAN (80 atoms): 1,101 s on 16 vCPUs (AMD EPYC).", "a core hole of a slab in VASP, in PBEsol and then RPBE and then r²SCAN, 4 runs (80 atoms): 1,453 to 2,668 s each on 16 vCPUs (AMD EPYC)."]}